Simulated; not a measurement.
{"formula": "Sc5Ir4Pd", "space_group": "P4/mmm", "property": "plasma frequency and Fermi velocity", "method": {"name": "r²SCAN", "program": "The DFT code and BoltzTraP2 26.3.1", "known_error": "In our tests on 28 metals, its plasma frequencies missed the measured ones by 13% in the median and were mostly too high, most of all in the magnets Fe and FeSn, at 1.7 and 2.6 times the measured."}, "notes": ["BoltzTraP2 interpolated the bands from 2079 irreducible k-points. The sums over the Fermi surface are at 300 K, without spin–orbit coupling. The plasma frequency is Drude's, unscreened. All electrons are taken to have one mean free path λ, which isn't calculated. Correlations that make electrons heavier are left out."], "structure": {"cell": {"a": 3.162, "c": 16.843}, "sites": [["Sc", "1a", 0, 0, 0], ["Sc", "2g", 0, 0, 0.196], ["Sc", "2g", 0, 0, 0.3931], ["Ir", "2h", 0.5, 0.5, 0.0983], ["Ir", "2h", 0.5, 0.5, 0.2966], ["Pd", "1d", 0.5, 0.5, 0.5]], "relaxed_in": "r²SCAN", "starting_structure": "a calculated one from the Alexandria database"}, "values": {"plasma_frequency_eV": 4.22, "rms_fermi_velocity_1e5_m_per_s": 6.57, "resistivity_times_mean_free_path_1e-16_ohm_m2": 19.5, "lowest_plasma_frequency_eV": 3.02, "highest_plasma_frequency_eV": 5.94, "resistivity_times_mean_free_path_along_best_axis_1e-16_ohm_m2": 10.6, "resistivity_times_mean_free_path_along_worst_axis_1e-16_ohm_m2": 33.7}, "ground_state": {"method": "r²SCAN", "program": "dft", "energy_above_hull_meV_per_atom": 4, "magnetic_order": "none"}, "notes_on_the_results": {"notes": ["The plasma frequency is 3.02 eV in the ab plane and 5.94 along c, with a root mean square of 4.22. On their own k-mesh, these sums have 0.27 states per eV and atom at the Fermi level.", "The resistivity times λ is 33.7 × 10⁻¹⁶ Ω m² in the ab plane and 10.6 along c, with a harmonic mean of 19.5."]}, "run_times": {"this_property": ["r²SCAN single point with band energies (10 atoms, 324 k-points, bands at 63 k-points): 20 s on 4 vCPUs (AMD EPYC).", "r²SCAN single point with band energies, 9 runs (10 atoms, 324 k-points): from 10 s (bands at 144 k-points) to 27 s (bands at 1,039 k-points) on 16 vCPUs, summing to 2.4 min.", "BoltzTraP2, band interpolation and Boltzmann transport, 5 runs (10 atoms): from 11 s (8 bands, 63 irreducible k-points) to 39 s (11 bands, 2,079 irreducible k-points) on 4 vCPUs (Intel Xeon), summing to 1.7 min.", "Together these used 46 vCPU-minutes."]}}